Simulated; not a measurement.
{"fragment": "Rh(EtCp)(chd)", "formula": "RhC13H17", "covered_by": "(EtCp)*, 2 in the cell, or 1.3 a nm²", "abbreviations": {"EtCp": "ethylcyclopentadienyl, C7H9", "chd": "1,3-cyclohexadiene, C6H8"}, "face": "Rh(111)", "about": "Part of a network of reactions for the thermal atomic layer deposition of Rh on itself. The slab was cut from the crystal at rev-vdW-DF2's lattice (a = 3.811 Å), and is 6.6 Å thick, with its lowest 50% of atoms held. In rev-vdW-DF2's tests of this slab with Cl, CO and an adatom, a finer k-mesh than the energies' moved an energy of adsorption by up to 0.01 eV (0.6%), a wider cell (where the site was the same) by 0.04 eV (2.1%), and more held layers by 0.06 eV (3.0%), where the percentages are of those energies' mean size. The clean slab has no moment in rev-vdW-DF2, but r²SCAN+rVV10 has a magnetic state that is 3 meV an atom lower, which isn't used.", "method": "Plane-wave PAW DFT in our DFT code. rev-vdW-DF2 made the structures and vibrations, from starts that learned potentials proposed, and r²SCAN+rVV10, optB88-vdW and RPBE are single points on those structures. optB88-vdW is close kin to rev-vdW-DF2, so their agreement shows little. RPBE has no dispersion, so it binds large fragments too weakly, to the slab and to each other. A star marks what is adsorbed. Energies are electronic, with no zero-point energy unless they say so. PET-MAD ran with D3 dispersion. The slab is Rh100, with its lowest 50 atoms held, in a cell of 1.57 nm² by 30 Å, with a dipole correction. Its k-mesh is 2×2 shifted for structures and 3×3 for energies, which are extrapolated from a Gaussian smearing of 0.2 eV. Each energy had a search for lower electronic states. rev-vdW-DF2's also tested for a magnet, and the other methods have spin only where it found one. In a bond or a structure the slab's atoms are marked (s) and the layer's (l), and z is from the slab's highest atom under the layer alone. Atoms count as bonded within 1.22 times the sum of their covalent radii plus 0.1 Å, and hollows of different stacking aren't told apart. Wavenumbers are with the slab held still, so by the reduced mass the stretch of a bond to one of its atoms is too low, by up to about half where that atom is much the lighter. The layer is held still too, so the stretch of a heavy atom's bond to one of its light atoms can be several times too low. The layer's copies are spectators, and whatever the equation names is added to them. Every structure has that same count, which stay whole on the slab but are arranged anew, and its energy is taken against the layer alone, as its own search arranged it, which needn't be the lowest way. What is added can squeeze the spectators into the rest of a small cell, which can cost more than on a wide face at this coverage. Only a metal atom that is added, bare or in a complex, may bond to spectators, and not if one of its ligands is their like. Any other bond to one counts as another species, and so as another step. Whether such a layer would form, or last at a process's temperature, isn't tested here.", "the_layer_alone_in_rev-vdW-DF2": {"copies_by_their_bonds": {"C to 1 Rh (×5)": 2}}, "known_errors": ["Against 9 binding energies of H, O and small molecules on Ru, Rh and Ir, derived from measurements, the mean absolute error was 0.33 eV (29% of the mean size) in rev-vdW-DF2, 0.49 (43%) in r²SCAN+rVV10, 0.33 (29%) in optB88-vdW and 0.29 (25%) in RPBE. In rev-vdW-DF2, all of them were too strong. RPBE's error is mostly that of NH₃ and two alkanes, which it binds too weakly or not at all. In rev-vdW-DF2, 7 differences between them of over 0.2 eV (0.61 on average) were 25% off, and 100% had the right sign. So rev-vdW-DF2 missed our pass mark (0.2 eV and 25%, with differences under 50% off and 85% right in sign). Trends between faces are barely tested. No measured case had a halogen, a precursor or a large ligand, or was on Mo or a compound.", "In all 26 whole reactions that were checked against tabulated enthalpies (of metal halides, carbonyls and RuO₄), all four methods put the way from the gaseous precursor to the film too far uphill, by a mean 1.6 to 1.9 eV a molecule (47% to 57% of the mean size). Their spread doesn't show this error, and how it's shared among the steps is unknown.", "That check is of clean faces. Among spectators only two values were checked, water's binding among O on Ru and CO's barrier to burning among O on Rh (with 0.44 of a layer, against the measured 0.5), and the mean absolute error was 0.18 eV (20% of the mean size) in rev-vdW-DF2, 0.33 (37%) in r²SCAN+rVV10, 0.18 (21%) in optB88-vdW and 0.27 (30%) in RPBE. These are too few for a pass.", "A lower arrangement may exist. A fragment that is no step's reactant has seldom had such a start.", "Of 161 random states and tops on covered faces, a search twice as long from another seed found one lower by over 0.1 eV for 29 (18%), by 1.12 eV at most, and only a higher one for 25. It found one for 1 of the 2 that had none.", "In 14 random cases with no spin in the narrower cells, VASP's r²SCAN+rVV10 gave the saddles' heights over their two ends within 0.008 eV of this program's on average (1.0% of their mean size), and 0.04 eV at worst."], "search": "The learned potential PET-MAD relaxed 56 starts, and then 32 changes to the lowest. The starts brought the free molecule down onto the layer or into a hole in it, or took its poses from the clean face, so a lower form may lie behind a barrier. Another learned potential relaxed the lowest again. DFT relaxed 5 of the proposed structures.", "reaction": "Rh(EtCp)(chd)(g) → Rh(EtCp)(chd)*", "its_energy_eV": {"covered": {"rev-vdW-DF2": -1.18, "r²SCAN+rVV10": -1.55, "optB88-vdW": -1.33, "RPBE": 0.97, "range": "2.52 eV, 200% of their mean size (0.37 eV without RPBE)", "signs": "differ, but only by RPBE's"}, "clean": {"rev-vdW-DF2": -1.5, "r²SCAN+rVV10": -1.91, "optB88-vdW": -1.52, "RPBE": 0.54}}, "rise_from_the_clean_face_eV": {"rev-vdW-DF2": 0.32, "r²SCAN+rVV10": 0.36, "optB88-vdW": 0.19, "RPBE": 0.43, "range": "0.24 eV, 74% of their mean size (0.17 eV without RPBE)", "signs": "agree"}, "in_rev-vdW-DF2": {"bonded": "C to 1 Rh (×3)", "bonded_on_the_clean_face": "C to 1 Rh (×4)", "bonds_to_the_slab_Å": {"C10–Rh(s)": [2.33], "C12–Rh(s)": [2.46], "C14–Rh(s)": [2.43]}, "own_bonds_Å": {"C2–C6": 1.52, "Rh1–C9": 2.22, "C6–C9": 1.5, "Rh1–C10": 2.4, "C9–C10": 1.46, "Rh1–C12": 2.38, "C10–C12": 1.45, "Rh1–C14": 2.23, "C12–C14": 1.46, "Rh1–C16": 2.22, "C9–C16": 1.43, "C14–C16": 1.45, "Rh1–C18": 2.11, "Rh1–C20": 2.12, "C18–C20": 1.44, "Rh1–C22": 2.15, "C20–C22": 1.43, "C22–C24": 1.51, "C24–C27": 1.54, "Rh1–C30": 2.15, "C18–C30": 1.43, "C27–C30": 1.51}, "bader_charge_e": 0.04, "bader_charges_e": {"Rh1": 0.44, "C2": 0.02, "C6": 0.05, "C9": -0.08, "C10": -0.13, "C12": -0.13, "C14": -0.16, "C16": -0.12, "C18": -0.09, "C20": -0.1, "C22": -0.07, "C24": 0.06, "C27": 0.06, "C30": -0.07}, "work_function_eV": {"the_layer_alone": 4.13, "with_it": 3.56}, "wavenumbers_cm-1": "28 35 48 50 55 68 72 91 115 134 149 187 224 228 258 266 310 346 372 380 414 441 480 513 520 563 599 608 721 736 754 768 779 794 807 819 828 839 864 873 882 911 951 971 974 980 995 1005 1012 1043 1048 1056 1101 1125 1151 1165 1186 1221 1236 1247 1269 1288 1299 1305 1318 1340 1355 1384 1388 1402 1414 1426 1438 1442 1445 1447 2712 2892 2906 2914 2933 2952 2971 2979 3000 3001 3031 3039 3070 3081 3084 3106 3142", "to_the_nearest_spectators_Å": ["H8–H(l) 2.18", "H11–H(l) 2.36"], "structure_Å": "Rh1 0.00 0.00 4.21; C2 -3.76 -0.96 3.48; H3 -3.78 -1.71 2.67; H4 -3.27 -1.39 4.36; H5 -4.81 -0.74 3.75; C6 -3.05 0.30 3.00; H7 -3.15 1.12 3.73; H8 -3.54 0.66 2.06; C9 -1.60 0.10 2.68; C10 -0.70 1.16 2.24; H11 -0.89 2.22 2.43; C12 0.59 0.57 1.98; H13 1.54 1.12 2.00; C14 0.47 -0.86 2.20; H15 1.29 -1.58 2.22; C16 -0.90 -1.15 2.54; H17 -1.32 -2.14 2.69; C18 0.14 1.03 6.05; H19 0.13 2.12 6.08; C20 1.35 0.29 5.81; H21 2.31 0.80 5.66; C22 1.17 -1.11 5.63; H23 2.02 -1.67 5.22; C24 0.23 -1.91 6.50; H25 -0.02 -2.85 5.99; H26 0.74 -2.19 7.44; C27 -1.06 -1.11 6.80; H28 -1.95 -1.68 6.50; H29 -1.16 -0.93 7.89; C30 -1.04 0.22 6.08; H31 -2.00 0.75 6.04; Rh(s) -0.56 1.22 -0.09; Rh(s) 0.79 -1.15 -0.19; H(l) -5.63 1.09 2.47; H(l) -0.45 4.54 2.43"}, "run_times": ["a search for a fragment's layers with the learned potential PET-MAD (196 atoms): 5,414 s on 16 vCPUs (AMD EPYC).", "anneals by molecular dynamics, and relaxations with a learned potential, and not DFT (132 atoms): 115 s on one shared H100.", "relaxations with a learned potential, and not DFT, 2 runs (132 to 163 atoms): 2 s each on one shared H100.", "rev-vdW-DF2 relaxation of a slab in our DFT code, 9 runs (132 to 163 atoms): 278 to 3,639 s each on 16 vCPUs (AMD EPYC, Intel Xeon).", "rev-vdW-DF2 single point on a slab in our DFT code, with a search for lower electronic states, 2 runs (132 atoms): 56 to 1,802 s each on 16 vCPUs (AMD EPYC).", "a search for a fragment's poses with the learned potential PET-MAD (131 atoms): 1,600 s on 16 vCPUs (AMD EPYC).", "a search for a fragment's poses among spectators with the learned potential PET-MAD (163 atoms): 739 s on 16 vCPUs (AMD EPYC).", "a run of our DFT code that needed more memory, 3 runs (132 to 163 atoms): 351 to 1,198 s each on 16 vCPUs (AMD EPYC, Intel Xeon).", "rev-vdW-DF2 single point on a slab in our DFT code, with a search for lower electronic states, 3 runs (132 to 163 atoms): 615 to 796 s each on 32 vCPUs (AMD EPYC, Intel Xeon).", "r²SCAN+rVV10 single point on a slab in our DFT code, with a search for lower electronic states, 2 runs (132 to 163 atoms): 599 to 1,199 s each on 16 vCPUs (Intel Xeon).", "optB88-vdW single point on a slab in our DFT code, with a search for lower electronic states, 2 runs (132 to 163 atoms): 361 to 471 s each on 16 vCPUs (Intel Xeon).", "RPBE single point on a slab in our DFT code, with a search for lower electronic states, 2 runs (132 to 163 atoms): 119 to 147 s each on 16 vCPUs (AMD EPYC, Intel Xeon).", "rev-vdW-DF2 force constants of an adsorbate by finite differences in our DFT code, 6 runs (163 atoms): 1,347 to 5,236 s each on 16 vCPUs (Intel Xeon)."]}